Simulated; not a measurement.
{"formula": "NaBi2USe6", "space_group": "R3", "property": "band gap", "method": {"name": "HSE06, without phonons or spin–orbit coupling", "program": "dft", "known_error": "We have no test on such magnets, and in our tests on four magnetic dioxides of actinides HSE06 missed the measured gap by 0.3 eV on average."}, "notes": ["The least direct gap is taken within one spin.", "Spin–orbit coupling, which is left out, may narrow or close this gap.", "In our tests on 266 insulators with bismuth, it took 0.45 eV off the gap in the median, and up to 1.7.", "HSE06 with spin–orbit coupling isn't set up here for magnets.", "Coordinates of k are in the reciprocal axes of the conventional cell.", "The remaining notes are on the crystal's structure and ground state.", "A partly filled 5f shell has several states in r²SCAN, and a calculation can end in one that is up to 0.1 eV per atom above the lowest, with another gap and another ranking of the magnetic orders.", "The ground state's moments on uranium are the spins alone, without the orbital moments that spin–orbit coupling brings. The real moments on uranium, and their order, may be quite different, or they may vanish.", "r²SCAN puts the filled 5f levels of uranium too high and the empty ones too low, so the real gap may be much wider than r²SCAN's.", "The ground state's two gaps alone don't show whether spin–orbit coupling has inverted the bands.", "r²SCAN+rVV10 can choose the wrong magnetic order, or give one to a crystal that really has none."], "caution": "The crystal's structure or ground state is in some doubt; see the notes after the results.", "structure": {"cell": {"a": 7.245, "c": 19.407}, "sites": [["Na", "3a", 0, 0, 0], ["Bi", "3a", 0, 0, 0.1941], ["Bi", "3a", 0, 0, 0.7007], ["U", "3a", 0, 0, 0.5085], ["Se", "9b", 0.0037, 0.7033, 0.5972], ["Se", "9b", 0.03, 0.332, 0.0992]], "relaxed_in": "r²SCAN+rVV10", "starting_structure": "a calculated one from the Alexandria database"}, "values": {"band_gap_eV": 1.6, "gap_type": "between opposite spins", "valence_top_at": "Γ", "conduction_bottom_at": "zone-boundary point k = (0.5, 0, 0.5)", "least_direct_gap_eV": 1.78, "least_direct_gap_at": "Γ", "band_gap_with_spin_orbit_eV": null}, "ground_state": {"method": "r²SCAN+rVV10", "program": "dft", "energy_above_hull_meV_per_atom": 70, "band_gap_eV": 1.14, "band_gap_with_spin_orbit_eV": 0.74, "magnetic_order": "ferromagnetic", "kind_of_order_is_decided_in_this_method": false}, "notes_on_the_results": {"notes": ["The valence top is in the minority spin, and the conduction bottom in the other.", "The remaining notes are on the crystal's structure and ground state.", "The magnetic order is undecided, since the lowest states are too close to rank with confidence. The spins lie 7.2 Å or more apart and hardly couple, so they would be paramagnetic at all but the lowest temperatures."]}, "run_times": {"this_property": ["HSE06 single point with band energies, 2 runs (10 atoms, 3×3×3 k-mesh, bands at 3 k-points, spin-polarised): 3.8 to 7.0 min each on 16 vCPUs (Intel Xeon).", "PBEsol+U single point, 3 runs (10 atoms, 2×2×2 k-mesh, spin-polarised): 10 to 60 s each on 4 vCPUs (Intel Xeon), summing to 96 s.", "PBEsol+U search for the lowest filling of the orbitals (10 atoms, 2×2×2 k-mesh, spin-polarised, light settings): 4.0 min on 4 vCPUs (Intel Xeon).", "Together these used 3.2 vCPU-hours."]}}